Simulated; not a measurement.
{"series": "The B step (close-packed, with a triangular microfacet) between (111) terraces, on the (221) faces of fcc crystals", "what_changes": "the crystal", "about": "These values are gathered from the members' own records, and the series may have further members that aren't given here. A pair of members is compared in the methods that have both. The methods disagree on it if two put it in opposite orders, each by more than any stated margin, and it's otherwise too close to tell if one is within that margin. Signs are counted likewise. A percentage is null where the mean size is within the margin. Agreement between methods doesn't show that they're right.", "quantities": [{"quantity": "the step's energy, in meV/Å", "methods_and_checks": [{"for": ["Al"], "about": "Single points in VASP on PBEsol's structures, each stretched to the method's own bulk lattice, at 0 K and with no reconstruction. The slabs are about 24 Å thick, with 0.6 eV of smearing. The k-mesh is about 1.4 times as dense each way as our usual one. The method missed our check against 13 measured step energies: r²SCAN+rVV10 was within 20% on Cu, Ag, Pt and Pb, but far off on TiN(111) and Nb(110). Its dipoles were 28% and 76% under two measured ones."}, {"for": ["Cu", "Ir", "Ni", "Pt", "Rh"], "about": "Single points in VASP on PBEsol's structures, each stretched to the method's own bulk lattice, at 0 K and with no reconstruction. The slabs are about 18 Å thick, with 0.3 eV of smearing. The method missed our check against 13 measured step energies: r²SCAN+rVV10 was within 20% on Cu, Ag, Pt and Pb, but far off on TiN(111) and Nb(110). Its dipoles were 28% and 76% under two measured ones."}, {"for": ["fcc Co"], "about": "Single points in VASP on PBEsol's structures, each stretched to the method's own bulk lattice, at 0 K and with no reconstruction. The slabs are about 18 Å thick, with 0.3 eV of smearing. The method missed our check against 13 measured step energies: r²SCAN+rVV10 was within 20% on Cu, Ag, Pt and Pb, but far off on TiN(111) and Nb(110). Its dipoles were 28% and 76% under two measured ones. For cobalt, r²SCAN+rVV10 may be unreliable. Unlike PBEsol, RPBE and the LDA, it puts the fcc crystal below the hcp one in our runs, and its energies of steps on fcc Co(100) are 53 to 71% above PBEsol's."}], "members": [{"member": "Al", "note": "The thinner slab moves PBEsol's dipole of 0.016 debye by 0.014, so the dipoles are only rough.", "r²SCAN+rVV10": 94.1, "PBEsol": 89.6, "RPBE": 73.8, "LDA": 88.1}, {"member": "Cu", "r²SCAN+rVV10": 124.3, "PBEsol": 120.0, "RPBE": 88.0, "LDA": 131.1}, {"member": "Ir", "r²SCAN+rVV10": 240.7, "PBEsol": 244.3, "RPBE": 191.9, "LDA": 254.0}, {"member": "Ni", "r²SCAN+rVV10": 171.6, "PBEsol": 171.7, "RPBE": 132.6, "LDA": 184.6}, {"member": "Pt", "r²SCAN+rVV10": 119.3, "PBEsol": 127.7, "RPBE": 81.1, "LDA": 138.2}, {"member": "Rh", "note": "In r²SCAN+rVV10, spin lowers the thinner slab by 11 meV for each period of step, so that method's values, which are without spin, aren't of its lowest state. The other methods weren't tried with spin.", "r²SCAN+rVV10": 187.3, "PBEsol": 193.7, "RPBE": 146.0, "LDA": 207.4}, {"member": "fcc Co", "r²SCAN+rVV10": 177.4, "PBEsol": 190.4, "RPBE": 149.2, "LDA": 204.0}], "agreement": {"margin": 3.0, "all methods": {"on_each_member's_sign": {"agree": 7, "disagree": 0}, "on_each_pair's_order": {"agree": 19, "disagree": 2}}, "PBEsol against r²SCAN+rVV10": {"on_each_member's_sign": {"agree": 7, "disagree": 0}, "on_each_pair's_order": {"agree": 20, "disagree": 1}, "mean_difference": 3.24, "mean_absolute_difference_as_percent_of_the_mean_size": 3.6, "mean_absolute_difference_in_changes_between_members_as_percent_of_their_mean_size": 13.4}, "RPBE against r²SCAN+rVV10": {"on_each_member's_sign": {"agree": 7, "disagree": 0}, "on_each_pair's_order": {"agree": 20, "disagree": 1}, "mean_difference": -36.0, "mean_absolute_difference_as_percent_of_the_mean_size": 22.6, "mean_absolute_difference_in_changes_between_members_as_percent_of_their_mean_size": 18.2}, "LDA against r²SCAN+rVV10": {"on_each_member's_sign": {"agree": 7, "disagree": 0}, "on_each_pair's_order": {"agree": 20, "disagree": 1}, "mean_difference": 13.2, "mean_absolute_difference_as_percent_of_the_mean_size": 9.4, "mean_absolute_difference_in_changes_between_members_as_percent_of_their_mean_size": 20.7}}}, {"quantity": "the step's dipole, in debye for each period", "methods_and_checks": [{"for": ["Al"], "about": "Single points in VASP on PBEsol's structures, each stretched to the method's own bulk lattice, at 0 K and with no reconstruction. The slabs are about 24 Å thick, with 0.6 eV of smearing. The k-mesh is about 1.4 times as dense each way as our usual one. The method missed our check against 13 measured step energies: r²SCAN+rVV10 was within 20% on Cu, Ag, Pt and Pb, but far off on TiN(111) and Nb(110). Its dipoles were 28% and 76% under two measured ones."}, {"for": ["Cu", "Ir", "Ni", "Pt", "Rh"], "about": "Single points in VASP on PBEsol's structures, each stretched to the method's own bulk lattice, at 0 K and with no reconstruction. The slabs are about 18 Å thick, with 0.3 eV of smearing. The method missed our check against 13 measured step energies: r²SCAN+rVV10 was within 20% on Cu, Ag, Pt and Pb, but far off on TiN(111) and Nb(110). Its dipoles were 28% and 76% under two measured ones."}, {"for": ["fcc Co"], "about": "Single points in VASP on PBEsol's structures, each stretched to the method's own bulk lattice, at 0 K and with no reconstruction. The slabs are about 18 Å thick, with 0.3 eV of smearing. The method missed our check against 13 measured step energies: r²SCAN+rVV10 was within 20% on Cu, Ag, Pt and Pb, but far off on TiN(111) and Nb(110). Its dipoles were 28% and 76% under two measured ones. For cobalt, r²SCAN+rVV10 may be unreliable. Unlike PBEsol, RPBE and the LDA, it puts the fcc crystal below the hcp one in our runs, and its energies of steps on fcc Co(100) are 53 to 71% above PBEsol's."}], "members": [{"member": "Al", "note": "The thinner slab moves PBEsol's dipole of 0.016 debye by 0.014, so the dipoles are only rough."}, {"member": "Cu", "r²SCAN+rVV10": 0.154, "PBEsol": 0.145, "RPBE": 0.132, "LDA": 0.14}, {"member": "Ir", "r²SCAN+rVV10": 0.211, "PBEsol": 0.2, "RPBE": 0.193, "LDA": 0.193}, {"member": "Ni", "r²SCAN+rVV10": 0.158, "LDA": 0.156}, {"member": "Pt", "r²SCAN+rVV10": 0.178, "PBEsol": 0.17, "RPBE": 0.157, "LDA": 0.167}, {"member": "Rh", "note": "In r²SCAN+rVV10, spin lowers the thinner slab by 11 meV for each period of step, so that method's values, which are without spin, aren't of its lowest state. The other methods weren't tried with spin.", "r²SCAN+rVV10": 0.201, "PBEsol": 0.196, "RPBE": 0.182, "LDA": 0.191}, {"member": "fcc Co", "r²SCAN+rVV10": 0.21, "PBEsol": 0.211, "RPBE": 0.201, "LDA": 0.192}]}]}